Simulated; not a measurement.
{"formula": "CuGa6Sb7Te8Cl24", "space_group": "P-1", "property": "refractive index and optical absorption", "method": {"name": "r²SCAN+rVV10 by independent particles, moved to HSE06's gap, without excitons, local fields, phonons or spin–orbit coupling", "program": "dft", "known_error": "In our tests on 54 crystals with direct gaps over 1.2 eV, it missed the refractive index measured below the gap by 3% on average, while Abbe numbers were about a quarter too high, and absorption near the edge was often only half the measured."}, "notes": ["If p, d or f levels of Sb and Te form a band edge, spin–orbit coupling mixes them, which can brighten a weak or forbidden transition, though not one that parity forbids, and can shrink the spread between polarisations.", "The onsets share the error of HSE06's gap. In our tests on 80 compounds of Cu or Ag, HSE06 missed the measured gap by 0.35 eV on average, and was usually too narrow.", "Coordinates of k are in the reciprocal axes of the conventional cell.", "The remaining notes are on the crystal's structure and ground state.", "r²SCAN+rVV10 puts Cu's and Ag's filled d levels too high, so such a compound's gap is typically 1 to 2 eV too narrow, and can close.", "With spin–orbit coupling a gap in r²SCAN+rVV10 is usually too narrow, so it needn't be nearer the real one than the gap without."], "caution": "Some of these results are doubtful; see the notes after them.", "structure": {"cell": {"a": 11.68, "b": 11.967, "c": 12.315, "alpha": 112.16, "beta": 111.46, "gamma": 100.39}, "sites": [["Cu", "1a", 0, 0, 0], ["Ga", "2i", 0.0235, 0.7119, 0.798], ["Ga", "2i", 0.0807, 0.7833, 0.3932], ["Ga", "2i", 0.3762, 0.1659, 0.2416], ["Sb", "1e", 0.5, 0.5, 0], ["Sb", "2i", 0.2914, 0.1942, 0.6329], ["Sb", "2i", 0.352, 0.7761, 0.0945], ["Sb", "2i", 0.3564, 0.5377, 0.2573], ["Te", "2i", 0.2387, 0.5013, 0.9903], ["Te", "2i", 0.3922, 0.209, 0.8902], ["Te", "2i", 0.3925, 0.4688, 0.7223], ["Te", "2i", 0.4639, 0.8162, 0.3667], ["Cl", "2i", 0.0224, 0.1058, 0.6825], ["Cl", "2i", 0.0301, 0.7047, 0.9746], ["Cl", "2i", 0.0402, 0.325, 0.5562], ["Cl", "2i", 0.0515, 0.9184, 0.8433], ["Cl", "2i", 0.1197, 0.6537, 0.2412], ["Cl", "2i", 0.1593, 0.4199, 0.3799], ["Cl", "2i", 0.2019, 0.6889, 0.7877], ["Cl", "2i", 0.2432, 0.2273, 0.1161], ["Cl", "2i", 0.2748, 0.9104, 0.5696], ["Cl", "2i", 0.2656, 0.0333, 0.2814], ["Cl", "2i", 0.4836, 0.6554, 0.5734], ["Cl", "2i", 0.4754, 0.0737, 0.1365]], "relaxed_in": "r²SCAN+rVV10", "starting_structure": "a calculated one from the Materials Project"}, "values": {"refractive_index_at_long_wavelengths": 2.35, "electronic_permittivity": 5.51, "refractive_index_at_589_nm": 2.63, "refractive_index_at_589_nm_by_polarisation": {"at 51° from c": 2.48, "at 43° from a": 2.61, "at 54° from b": 2.81}, "birefringence_at_long_wavelengths": 0.069, "birefringence_at_589_nm": 0.334, "abbe_number": null, "onset_of_direct_absorption_at_1_per_μm_eV": 2.02, "onset_above_band_gap_eV": 0.06, "onset_of_direct_absorption_at_10_per_μm_eV": 2.32, "direct_absorption_at_589_nm_per_μm": 0.4, "efficiency_of_an_ideal_solar_cell_0.5_μm_thick_by_direct_absorption_percent": 18.6}, "ground_state": {"method": "r²SCAN+rVV10", "program": "dft", "energy_above_hull_meV_per_atom": 0, "magnetic_order": "none"}, "notes_on_the_results": {"notes": ["Every transition is moved up by 0.68 eV, which makes the least direct gap 1.98 eV, as in HSE06. The band gap in HSE06 is 1.96 eV, and without phonons nothing is absorbed between the two.", "The transition across r²SCAN+rVV10's least direct gap, at the zone-boundary point k = (0, 0.5, −0.5), is forbidden or nearly so: its Kane energy 2|p|²/m is under 0.01 eV. The first transition at that point whose mean Kane energy is 1 eV or more lies 1.55 eV higher.", "Some polarisation reaches 1 per μm at 1.99 eV, and at 2.48 eV all of them do, a spread of 0.48 eV. The first polarisation lies at 46° from c and the last at 45° from c, 64° apart. In between, the strongest absorption falls back to 0.25 per μm, at 2.14 eV.", "Up to 9 eV, the mean ε₂, smoothed by 0.1 eV, has peaks of 1.9 at 2.4 eV, 3.2 at 3.5 eV, 13 at 4.9 eV and 2.7 at 6.8 eV.", "Light of 589 nm lies above the direct gap, so the index there is the real part of a complex one, which we haven't tested and which can change fast with the wavelength. The mean index doesn't rise from 656 nm to 486, where it is 2.56 and 2.55, so it has no Abbe number.", "Sunlight (AM1.5G) offers 15.5 mA/cm² above the band gap of 1.96 eV, of which a film 500 nm thick on a mirror, with no reflection at its front, absorbs 12.2. With only the radiative loss of a perfect absorber with that gap, a film's efficiency would be 18.6%.", "Spin–orbit coupling, which is left out, narrows the least direct gap by 0.34 eV, and may move the onsets by as much. The absorption at 589 nm could then be much stronger. A solar cell's efficiency could be far from this one.", "The remaining notes are on the crystal's structure and ground state.", "The ground state's band edges weren't searched for again with spin–orbit coupling, so its gap with that may be too wide."]}, "run_times": {"this_property": ["HSE06 single point with band energies (46 atoms, 8 k-points, bands at 1 k-point): 45 s on 32 vCPUs (AMD EPYC).", "r²SCAN+rVV10 single point with independent-particle optics (46 atoms, 18 k-points, 489 bands, k·p interpolation between the k-points): 3.1 min on 16 vCPUs (Intel Xeon).", "r²SCAN+rVV10 single point with independent-particle optics (46 atoms, 18 k-points, 1 k-point for the optics, 72 empty bands): 79 s on 16 vCPUs (AMD EPYC).", "Together these used 95 vCPU-minutes."]}}